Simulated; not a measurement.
{"formula": "Ba2MnPt4Sn3", "space_group": "P-4m2", "property": "plasma frequency and Fermi velocity", "method": {"name": "r²SCAN", "program": "The DFT code and BoltzTraP2 26.3.1", "known_error": "In our tests on 28 metals, its plasma frequencies missed the measured ones by 13% in the median and were mostly too high, most of all in the magnets Fe and FeSn, at 1.7 and 2.6 times the measured."}, "notes": ["BoltzTraP2 interpolated the bands from 739 irreducible k-points. The sums over the Fermi surface are at 300 K, without spin–orbit coupling. The plasma frequency is Drude's, unscreened. All electrons are taken to have one mean free path λ, which isn't calculated. Correlations that make electrons heavier are left out.", "These are the figures of the magnetic order that is given, and can change much with that order.", "The remaining notes are on the crystal's structure and ground state.", "r²SCAN can give a metal moments that are too large, or that the real one lacks, and can choose the wrong order."], "values": {"plasma_frequency_eV": 2.95, "rms_fermi_velocity_1e5_m_per_s": 4.15, "resistivity_times_mean_free_path_1e-16_ohm_m2": 26.7, "lowest_plasma_frequency_eV": 1.09, "highest_plasma_frequency_eV": 3.54, "resistivity_times_mean_free_path_along_best_axis_1e-16_ohm_m2": 19.0, "resistivity_times_mean_free_path_along_worst_axis_1e-16_ohm_m2": 138}, "structure": {"cell": {"a": 4.712, "c": 10.693}, "sites": [["Ba", "2g", 0, 0.5, 0.2519], ["Mn", "1a", 0, 0, 0], ["Pt", "1c", 0.5, 0.5, 0.5], ["Pt", "1d", 0, 0, 0.5], ["Pt", "2g", 0, 0.5, 0.8777], ["Sn", "1b", 0.5, 0.5, 0], ["Sn", "2g", 0, 0.5, 0.6229]], "relaxed_in": "r²SCAN", "starting_structure": "a calculated one from the Alexandria database"}, "ground_state": {"method": "r²SCAN", "program": "dft", "energy_above_hull_meV_per_atom": 73, "magnetic_order": "antiferromagnetic"}, "notes_on_the_results": {"notes": ["The plasma frequency is 3.54 eV in the ab plane and 1.09 along c, with a root mean square of 2.95. On their own k-mesh, these sums have 0.46 states per eV and atom at the Fermi level.", "The resistivity times λ is 19.0 × 10⁻¹⁶ Ω m² in the ab plane and 138 along c, with a harmonic mean of 26.7."]}, "run_times": {"this_property": ["r²SCAN single point with band energies, 11 runs (20 atoms, 243 k-points, spin-polarised): from 39 s (bands at 20 k-points) to 8.1 min (bands at 320 k-points) on 16 vCPUs, summing to 47 min.", "BoltzTraP2, band interpolation and Boltzmann transport, 5 runs (20 atoms): from 5 s (16 bands, 20 irreducible k-points) to 11 s (20 bands, 739 irreducible k-points) on 4 vCPUs (Intel Xeon), summing to 35 s.", "Together these used 13 vCPU-hours."]}}